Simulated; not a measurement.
{"formula": "K4Sm3NpS8", "space_group": "R-3m", "property": "magnetic ground state among collinear orders", "method": {"name": "r²SCAN+rVV10", "program": "our DFT code", "known_error": "On compounds of Ce, Yb and the actinides in our tests, it told rightly whether a magnet has a net moment or is an antiferromagnet in 29 of 41, and gave moments to 30 of 43 that have no magnetic order."}, "notes": ["The moments are spins alone, and a site's is that within a sphere whose radius is about 0.4 of its atom's shortest bond.", "The values with spin–orbit coupling rest on a further run, with no atom moved and the spins started along c. All the others leave it out. That run, and the one without it on the same k-points, are VASP's in r²SCAN, since our DFT code can't add it with our PAW files that hold 4f electrons in the core. VASP's hold them there too. A small change in an actinide's spin doesn't show that the coupling matters little.", "Sm is calculated as trivalent, with its 4f electrons held in the core, so their moment and levels are left out. Its PAW file is pslibrary's, regenerated with an added f projector that was set by agreement with VASP.", "Sm's empty 4f level may really lie below the conduction band, and narrow the gap.", "A partly filled 5f shell has several states in r²SCAN, and a calculation can end in one that is up to 0.1 eV per atom above the lowest, with another gap and another ranking of the magnetic orders.", "The moments on neptunium are the spins alone, without the orbital moment, which opposes the spin and is usually as large or larger. The real moments on neptunium, and their order, may be quite different, or they may vanish.", "r²SCAN puts the filled 5f levels of neptunium too high and the empty ones too low, so the real gap may be much wider than r²SCAN's.", "With spin–orbit coupling a gap in r²SCAN+rVV10 is usually too narrow, so it needn't be nearer the real one than the gap without.", "The ground state's values with spin–orbit coupling are our DFT code's without it, plus the changes that VASP finds in r²SCAN, since our DFT code can't add it with our PAW files that hold 4f electrons in the core."], "caution": "Some of these results are doubtful; see the notes after them.", "structure": {"cell": {"a": 8.241, "c": 21.808}, "sites": [["K", "3a", 0, 0, 0], ["K", "9e", 0.5, 0, 0], ["Sm", "9d", 0.5, 0, 0.5], ["Np", "3b", 0, 0, 0.5], ["S", "6c", 0, 0, 0.2362], ["S", "18h", 0.1673, 0.8327, 0.5693]], "relaxed_in": "r²SCAN+rVV10", "starting_structure": "a calculated one from the Alexandria database"}, "values": {"magnetic_order_without_4f_moments": "ferromagnetic", "kind_of_order_is_decided_in_this_method": false, "net_moment_without_4f_moments_μB_per_formula_unit": 4.0, "magnetisation_without_4f_moments_T": 0.11, "site_moments_without_4f_moments_μB": {"Np": 3.62}, "with_spin_orbit": {"sizes_of_spin_moments_without_4f_moments_μB": {"Np": 3.52}, "net_spin_moment_without_4f_moments_μB_per_formula_unit": 3.87}, "without_it_on_the_same_k_points": {"sizes_of_spin_moments_without_4f_moments_μB": {"Np": 3.62}, "net_spin_moment_without_4f_moments_μB_per_formula_unit": 4.0}, "list_of_orders": [{"order": "parallel spins", "energy_meV_per_magnetic_atom": 0}, {"order": "spins opposed in none of the Np–Np pairs at 8.24 Å and all at 8.69 Å", "energy_meV_per_magnetic_atom": 0.0}, {"order": "spins opposed in 1/3 of the Np–Np pairs at 8.24 Å and 5/6 at 8.69 Å", "energy_meV_per_magnetic_atom": 7.1}, {"order": "spins opposed in 2/3 of the Np–Np pairs at 8.24 Å and 2/3 at 8.69 Å", "energy_meV_per_magnetic_atom": 10.1}]}, "ground_state": {"method": "r²SCAN+rVV10", "program": "our DFT code", "energy_above_hull_meV_per_atom": 0}, "notes_on_the_results": {"notes": ["By their coarse meshes of k-points, the list's energies can be several meV off.", "The magnetic order is undecided, since the lowest states are too close to rank with confidence. One of them has opposed spins and no net moment, and the values are for another.", "This is the lowest state found from five collinear starts. The list's distances and energies, per Np, are from rougher runs with fewer k-points, on the structure relaxed from parallel spins. With the full k-points, and relaxed only where that promised a gain, the best other state lies within 0.1 meV per Np of it. The gap depends on the order: in r²SCAN+rVV10 and on the same k-points, another state, with opposed spins and no net moment, has a gap that is 0.08 eV wider. The list leaves out further states, from +11.5 up.", "The ground state's band edges weren't searched for again with spin–orbit coupling, so its gap with that may be too wide."]}}